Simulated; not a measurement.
{"step": "Mo((CH3)3CN)2(N(CH3)2)2* → Mo((CH3)3CN)(N(CH3)2)2* + (CH3)3CN*", "covered_by": "(CH3)3CN*, 2 in the cell, or 1.1 a nm²", "face": "Mo(110)", "about": "Part of a network of reactions for the thermal atomic layer deposition of Mo on itself. The slab was cut from the crystal at rev-vdW-DF2's lattice (a = 3.149 Å), and is 6.7 Å thick, with its lowest 50% of atoms held. In rev-vdW-DF2's tests of this slab with Cl, CO and an adatom, a finer k-mesh than the energies' moved an energy of adsorption by up to 0.03 eV (1.5%), a wider cell (where the site was the same) by 0.02 eV (0.8%), and more held layers by 0.02 eV (0.9%), where the percentages are of those energies' mean size. ", "method": "Plane-wave PAW DFT in our DFT code. rev-vdW-DF2 made the structures and vibrations, from starts that learned potentials proposed, and r²SCAN+rVV10, optB88-vdW and RPBE are single points on those structures. optB88-vdW is close kin to rev-vdW-DF2, so their agreement shows little. RPBE has no dispersion, so it binds large fragments too weakly, to the slab and to each other. A star marks what is adsorbed. Energies are electronic, with no zero-point energy unless they say so. PET-MAD ran with D3 dispersion. The slab is Mo100, with its lowest 50 atoms held, in a cell of 1.75 nm² by 25 Å, with a dipole correction. Its k-mesh is 2×2 shifted for structures and 3×3 for energies, which are extrapolated from a Gaussian smearing of 0.2 eV. Each energy had a search for lower electronic states. rev-vdW-DF2's also tested for a magnet, and the other methods have spin only where it found one. In a bond or a structure the slab's atoms are marked (s) and the layer's (l), and z is from the slab's highest atom under the layer alone. Atoms count as bonded within 1.22 times the sum of their covalent radii plus 0.1 Å, and hollows of different stacking aren't told apart. Wavenumbers are with the slab held still, so by the reduced mass the stretch of a bond to one of its atoms is too low, by up to about half where that atom is much the lighter. The layer is held still too, so the stretch of a heavy atom's bond to one of its light atoms can be several times too low. The layer's copies are spectators, and whatever the equation names is added to them. Every structure has that same count, which stay whole on the slab but are arranged anew, and its energy is taken against the layer alone, as its own search arranged it, which needn't be the lowest way. What is added can squeeze the spectators into the rest of a small cell, which can cost more than on a wide face at this coverage. Only a metal atom that is added, bare or in a complex, may bond to spectators, and not if one of its ligands is their like. Any other bond to one counts as another species, and so as another step. Whether such a layer would form, or last at a process's temperature, isn't tested here. Each reactant and product is at its lowest found, in a cell of its own with the whole layer. But Mo((CH3)3CN)2(N(CH3)2)2* was sought by landing the free molecule, so a lower form may lie behind a barrier. A path may pass through such a form, and the values still count from the given one.", "the_layer_alone_in_rev-vdW-DF2": {"copies_by_their_bonds": {"N to 3 Mo": 2}}, "search": "The learned potential PET-MAD began 18 scans and 40 guesses with the bonds half made, tried tops in 96 further arrangements of the spectators, and refined the lowest. DFT tried 3 of its lowest paths, and a lower one may exist. Moves between sites, of the spectators too, are taken to be faster than the step.", "known_errors": ["Against 15 barriers of small molecules on Ru, Rh, Ir and NiAl, derived from measurements (three are those of functionals that match molecular beams, one of them RPBE), the mean absolute error was 0.41 eV (46% of the mean size) in rev-vdW-DF2, 0.50 (55%) in r²SCAN+rVV10, 0.35 (39%) in optB88-vdW and 0.16 (18%) in RPBE. On average rev-vdW-DF2 put the 7 from the gas 0.56 eV (77%) too low, the 5 splittings on the surface 0.29 eV (31%) too low and the 3 recombinations 0.28 eV (22%) too high. In rev-vdW-DF2, 29 differences between them of over 0.2 eV (0.87 on average) were 58% off, and 86% had the right sign. So rev-vdW-DF2 missed our pass mark (0.2 eV and 25%, with differences under 50% off and 85% right in sign). RPBE met it. Trends between faces are barely tested. No measured case had a halogen, a precursor or a large ligand, or was on Mo or a silicide.", "In all 26 whole reactions that were checked against tabulated enthalpies (of metal halides, carbonyls and RuO₄), all four methods put the way from the gaseous precursor to the film too far uphill, by a mean 1.6 to 1.9 eV a molecule (47% to 57% of the mean size). Their spread doesn't show this error, and how it's shared among the steps is unknown.", "That check is of clean faces. Among spectators only two values were checked, water's binding among O on Ru and CO's barrier to burning among O on Rh (with 0.44 of a layer, against the measured 0.5), and the mean absolute error was 0.18 eV (20% of the mean size) in rev-vdW-DF2, 0.33 (37%) in r²SCAN+rVV10, 0.18 (21%) in optB88-vdW and 0.27 (30%) in RPBE. These are too few for a pass.", "A lower arrangement may exist. A fragment that is no step's reactant has seldom had such a start.", "Of 161 random states and tops on covered faces, a search twice as long from another seed found one lower by over 0.1 eV for 29 (18%), by 1.12 eV at most, and only a higher one for 25. It found one for 1 of the 2 that had none.", "In 14 random cases with no spin in the narrower cells, VASP's r²SCAN+rVV10 gave the saddles' heights over their two ends within 0.008 eV of this program's on average (1.0% of their mean size), and 0.04 eV at worst."], "outcome": "On the lowest proposed path DFT couldn't converge this step's saddle, so the barrier is only an estimate, which may be too high or too low. The top is no stationary point: DFT relaxed it with its reacting coordinates held where PET-MAD's path was highest, and with springs on any other bond within the adsorbate that was about to part. ", "top_above_the_reactants_eV": {"clean": {"rev-vdW-DF2": 0.46, "r²SCAN+rVV10": 0.46, "optB88-vdW": 0.44, "RPBE": 0.21}}, "top_above_the_free_molecule_eV": {"clean": {"rev-vdW-DF2": -4.22, "r²SCAN+rVV10": -4.81, "optB88-vdW": -4.24, "RPBE": -0.22}}, "entrance": "PET-MAD pressed the molecule through the layer onto the slab and lifted it off in several ways, and DFT relaxed only the highest point of the lowest one or two, with the height of its centre held and springs that keep its bonds from stretching far, which can raise it. A point whose layer then moved by over 0.8 Å is passed over, so the easiest way in may be lower. It lay 6.7 Å from the slab, and at -0.13 eV against the free molecule in rev-vdW-DF2. So no clear barrier over the gas was seen, but the potential may hide one further in.", "in_rev-vdW-DF2": {"apart": {"Mo((CH3)3CN)2(N(CH3)2)2*": "Mo to 4 Mo; N to 1 Mo (×4)"}, "at_the_top": {"bonds_to_the_slab_Å": {"Mo1–Mo(s)": [2.4, 2.87, 3.04, 3.15], "N15–Mo(s)": [2.14, 2.18, 2.27], "H23–Mo(s)": [2.17], "N29–Mo(s)": [2.1, 2.31], "N34–Mo(s)": [2.33]}, "own_bonds_Å": {"C2–C6": 1.53, "C6–C7": 1.53, "C6–C11": 1.53, "C6–N15": 1.52, "C16–C20": 1.54, "C20–C21": 1.53, "C20–C25": 1.53, "Mo1–N29": 2.04, "C20–N29": 1.51, "Mo1–N34": 2.32, "C30–N34": 1.48, "N34–C35": 1.48, "Mo1–N43": 2.03, "C39–N43": 1.46, "N43–C44": 1.45}, "bader_charge_e": -1.89, "bader_charges_e": {"Mo1": 1.12, "C2": 0.0, "C6": 0.33, "C7": 0.01, "C11": -0.04, "N15": -1.22, "C16": 0.0, "C20": 0.34, "C21": -0.02, "C25": 0.01, "N29": -1.19, "C30": 0.27, "N34": -1.07, "C35": 0.28, "C39": 0.32, "N43": -1.07, "C44": 0.32}, "work_function_eV": {"the_layer_alone": 4.17, "with_it": 3.19}, "wavenumbers_cm-1": "92i 53 70 81 90 99 109 117 125 132 143 157 157 174 178 187 196 203 205 213 221 227 233 249 252 272 276 292 310 321 327 339 345 348 358 366 376 387 408 414 433 447 455 490 510 515 519 534 562 758 764 844 864 866 874 884 897 903 907 915 926 977 984 993 1005 1006 1024 1051 1053 1082 1094 1108 1124 1126 1129 1156 1174 1177 1200 1208 1213 1290 1308 1318 1333 1341 1342 1355 1363 1364 1371 1376 1386 1390 1391 1393 1399 1408 1416 1419 1420 1425 1429 1438 1441 1444 1448 1460 1465 1471 1475 2609 2655 2735 2749 2783 2804 2846 2848 2856 2865 2879 2899 2906 2937 2942 2946 2947 2954 2958 2962 2988 2997 2997 3016 3032 3048 3057 3059 3071 3111", "to_the_nearest_spectators_Å": ["H8–H(l) 2.01", "H12–H(l) 2.34"]}}, "notes": ["In RPBE the reactant lies above the free molecule at this structure, so barriers and rates from that state mean little there."], "doubts": ["Some of these results are doubtful; see the notes after them."], "notes_on_the_results": {"doubts": ["In rev-vdW-DF2 1 of 3 starts of Mo((CH3)3CN)2(N(CH3)2)2* didn't stay as they were. The lowest of those became Mo((CH3)3CN)2(N(CH3)2)* + N(CH3)2*, 0.20 eV above the given state, which may be short-lived."]}, "run_times": ["a search for a fragment's layers with the learned potential PET-MAD (226 atoms): 4,236 s on 16 vCPUs (AMD EPYC).", "anneals by molecular dynamics, and relaxations with a learned potential, and not DFT (128 atoms): 125 s on one shared H100.", "relaxations with a learned potential, and not DFT (128 atoms): 2 s on one shared H100.", "rev-vdW-DF2 relaxation of a slab in our DFT code, 4 runs (128 atoms): 270 to 536 s each on 16 vCPUs (AMD EPYC).", "rev-vdW-DF2 single point on a slab in our DFT code, with a search for lower electronic states, 2 runs (128 atoms): 205 to 520 s each on 16 vCPUs (AMD EPYC, Intel Xeon).", "a search for a fragment's poses with the learned potential PET-MAD (147 atoms): 1,526 s on 16 vCPUs (AMD EPYC).", "a search for a step's saddles with the learned potential PET-MAD, 3 runs (147 to 175 atoms): 925 to 3,977 s each on 16 vCPUs (AMD EPYC).", "a search for a fragment's poses among spectators with the learned potential PET-MAD (175 atoms): 2,933 s on 16 vCPUs (AMD EPYC).", "rev-vdW-DF2 search for a saddle and its ends in our DFT code, with the learned potential PET-MAD choosing the steps (175 atoms): 19,611 s on 16 vCPUs (Intel Xeon).", "r²SCAN+rVV10 single point on a slab in our DFT code, with a search for lower electronic states, 2 runs (128 to 175 atoms): 260 to 366 s each on 16 vCPUs (AMD EPYC).", "optB88-vdW single point on a slab in our DFT code, with a search for lower electronic states, 2 runs (128 to 175 atoms): 129 to 169 s each on 16 vCPUs (AMD EPYC).", "RPBE single point on a slab in our DFT code, with a search for lower electronic states, 2 runs (128 to 175 atoms): 81 to 334 s each on 16 vCPUs (AMD EPYC, Intel Xeon).", "a run of our DFT code that needed more memory (175 atoms): 601 s on 16 vCPUs (Intel Xeon).", "rev-vdW-DF2 single point on a slab in our DFT code, with a search for lower electronic states (175 atoms): 437 s on 32 vCPUs (AMD EPYC).", "rev-vdW-DF2 force constants of an adsorbate by finite differences in our DFT code, 8 runs (175 atoms): 1,444 to 4,553 s each on 16 vCPUs (AMD EPYC, Intel Xeon)."]}